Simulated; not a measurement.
{"formula": "Sc6MoO12", "space_group": "R-3", "property": "phonon spectrum", "method": {"name": "harmonic phonons by finite displacements in r²SCAN", "program": "The DFT code for the forces and phonopy 4.13 for the interpolation, with our own scripts for the force constants and sums", "known_error": "In our tests of r²SCAN on insulators without moments, the highest optical frequency at Γ, without any longitudinal shift, was typically 1.3% from the measured one (91 crystals) and the entropy at 298 K 1.2% (62), with nine in ten within about 6 and 4%, but one soft polar mode was 30% too low."}, "notes": ["The force constants are from frozen waves at 4 distinct wavevectors, on a superlattice that is at least 12 Å across.", "The LO–TO splitting is from Born charges and ε∞ found by perturbation theory with r²SCAN.", "The sums over the modes are given whether or not the crystal survives to each temperature, and leave out anharmonicity and thermal expansion.", "An instability between the calculated wavevectors could be missed, as could a weak one to a uniform strain.", "The Debye temperature is that of a Debye spectrum with the same mean frequency, and can lie far from the usual one, which rests on the sound waves.", "The dispersion's lines are in the reciprocal axes of the conventional cell, and run from Γ up to the wave that doubles the primitive cell. A point with * is interpolated, which is least sure for the lowest branches, and can make a real mode imaginary. At ζ = 0 the longitudinal modes have their shift for that direction.", "Wavevectors q are in the reciprocal axes of the conventional cell. After ≡ comes the shortest equivalent one.", "The remaining notes are on the crystal's structure and ground state.", "The gap in r²SCAN is typically 20 to 30% too narrow, by our tests."], "structure": {"cell": {"a": 9.228, "c": 8.729}, "sites": [["Sc", "18f", 0.0336, 0.2504, 0.6391], ["Mo", "3a", 0, 0, 0], ["O", "18f", 0.0251, 0.185, 0.8798], ["O", "18f", 0.0245, 0.217, 0.3946]], "relaxed_in": "r²SCAN", "starting_structure": "a calculated one from the Alexandria database"}, "values": {"has_imaginary_modes": false, "highest_frequency_cm-1": 808, "optical_frequencies_at_gamma_cm-1": [124, 124, 150, 150, 161, 181, 185, 185, 217, 221, 221, 222, 253, 259, 259, 264, 264, 266, 304, 304, 307, 345, 349, 353, 353, 367, 367, 375, 384, 384, 407, 407, 414, 425, 429, 429, 447, 463, 463, 468, 468, 495, 525, 569, 571, 571, 588, 588, 622, 622, 625, 697, 697, 804], "frequencies_at_zone_boundary_cm-1": {"q = (0, 1/2, 1) ≡ (1/2, 1/2, 0)": [68, 100, 116, 132, 142, 149, 159, 169, 175, 179, 190, 210, 218, 223, 225, 239, 242, 268, 271, 279, 282, 298, 305, 312, 337, 349, 353, 354, 362, 362, 373, 377, 383, 399, 407, 424, 430, 436, 444, 456, 457, 485, 485, 492, 498, 545, 559, 565, 574, 588, 634, 654, 662, 681, 697, 753, 805], "q = (0, 0, 3/2) ≡ (0, 1, 1/2)": [78, 85, 85, 128, 131, 165, 165, 172, 172, 202, 202, 205, 205, 225, 230, 230, 243, 243, 268, 271, 290, 290, 293, 328, 328, 339, 354, 354, 374, 374, 387, 387, 390, 401, 401, 405, 416, 439, 439, 464, 464, 472, 478, 478, 535, 554, 554, 554, 554, 598, 604, 653, 706, 706, 718, 718, 803], "q = (1/2, 0, 1/2)": [96, 111, 112, 119, 136, 141, 149, 152, 159, 176, 188, 197, 208, 233, 239, 250, 257, 266, 276, 286, 290, 294, 302, 323, 339, 339, 348, 356, 360, 367, 374, 378, 394, 396, 415, 418, 421, 433, 450, 459, 471, 473, 480, 490, 527, 538, 559, 575, 581, 583, 616, 628, 653, 687, 708, 744, 806]}, "dispersion_cm-1": {"(ζ, 0, 0)": {"ζ = 0": [0, 0, 0, 124, 150, 150, 156, 161, 181, 185, 217, 219, 221, 221, 222, 253, 259, 259, 264, 266, 294, 304, 307, 322, 345, 349, 353, 353, 367, 375, 384, 384, 386, 407, 414, 422, 425, 429, 429, 447, 463, 468, 468, 495, 525, 564, 569, 571, 588, 588, 601, 622, 625, 697, 697, 769, 804], "ζ = 3/4*": [89, 103, 110, 132, 137, 149, 158, 163, 180, 188, 188, 208, 214, 229, 236, 241, 243, 258, 276, 279, 282, 286, 306, 312, 331, 341, 348, 360, 366, 370, 376, 385, 396, 396, 405, 408, 430, 436, 443, 455, 466, 473, 478, 497, 500, 549, 556, 564, 573, 590, 632, 648, 662, 679, 710, 747, 807], "ζ = 3/2": [68, 100, 116, 132, 142, 149, 159, 169, 175, 179, 190, 210, 218, 223, 225, 239, 242, 268, 271, 279, 282, 298, 305, 312, 337, 349, 353, 354, 362, 362, 373, 377, 383, 399, 407, 424, 430, 436, 444, 456, 457, 485, 485, 492, 498, 545, 559, 565, 574, 588, 634, 654, 662, 681, 697, 753, 805]}, "(ζ, ζ, 0)": {"ζ = 0": [0, 0, 0, 124, 150, 150, 156, 161, 181, 185, 217, 219, 221, 221, 222, 253, 259, 259, 264, 266, 294, 304, 307, 322, 345, 349, 353, 353, 367, 375, 384, 384, 386, 407, 414, 422, 425, 429, 429, 447, 463, 468, 468, 495, 525, 564, 569, 571, 588, 588, 601, 622, 625, 697, 697, 769, 804], "ζ = 1/3*": [62, 97, 110, 133, 138, 155, 158, 165, 172, 182, 189, 200, 213, 228, 234, 239, 250, 262, 265, 277, 284, 298, 312, 323, 335, 338, 348, 351, 363, 366, 375, 382, 396, 407, 409, 419, 427, 439, 442, 453, 458, 472, 486, 490, 513, 544, 556, 565, 576, 589, 630, 645, 657, 684, 696, 758, 807], "ζ = 1/2": [68, 100, 116, 132, 142, 149, 159, 169, 175, 179, 190, 210, 218, 223, 225, 239, 242, 268, 271, 279, 282, 298, 305, 312, 337, 349, 353, 354, 362, 362, 373, 377, 383, 399, 407, 424, 430, 436, 444, 456, 457, 485, 485, 492, 498, 545, 559, 565, 574, 588, 634, 654, 662, 681, 697, 753, 805]}, "(0, 0, ζ)": {"ζ = 0": [0, 0, 0, 124, 124, 150, 150, 166, 181, 185, 185, 218, 221, 221, 222, 258, 259, 259, 264, 264, 266, 304, 304, 336, 349, 353, 353, 367, 367, 375, 384, 384, 407, 407, 412, 422, 429, 429, 447, 463, 463, 468, 468, 495, 515, 569, 571, 571, 588, 588, 590, 622, 622, 697, 697, 738, 804], "ζ = 3/4*": [114, 115, 115, 142, 142, 145, 151, 151, 168, 184, 184, 208, 208, 220, 238, 248, 248, 253, 273, 273, 287, 302, 302, 328, 348, 348, 348, 355, 355, 368, 375, 375, 388, 404, 404, 408, 431, 431, 452, 452, 474, 479, 486, 486, 495, 555, 555, 580, 580, 585, 608, 650, 650, 683, 725, 725, 804], "ζ = 3/2": [78, 85, 85, 128, 131, 165, 165, 172, 172, 202, 202, 205, 205, 225, 230, 230, 243, 243, 268, 271, 290, 290, 293, 328, 328, 339, 354, 354, 374, 374, 387, 387, 390, 401, 401, 405, 416, 439, 439, 464, 464, 472, 478, 478, 535, 554, 554, 554, 554, 598, 604, 653, 706, 706, 718, 718, 803]}}, "density_of_states": {"bin_width_cm-1": 50, "percent_of_modes": [0, 3, 7, 9, 9, 10, 8, 12, 10, 9, 3, 7, 4, 3, 3, 1, 2]}, "mean_frequency_cm-1": 374, "mean_frequency_by_element_cm-1": {"Sc": 272, "Mo": 252, "O": 435}, "debye_temperature_of_the_mean_frequency_K": 717, "widest_gap_cm-1": 34, "branch_groups": [{"branches": 56, "range_cm-1": [0, 769], "kinetic_energy_percent": {"O": 63, "Sc": 32}}, {"branches": 1, "range_cm-1": [803, 808], "kinetic_energy_percent": {"O": 98}}], "zero_point_energy_meV_per_atom": 69.6, "vibrational_free_energy_meV_per_atom": {"50 K": 69, "100 K": 68, "200 K": 61, "298 K": 47, "600 K": -31, "1000 K": -191}, "vibrational_entropy_J_per_K_mol_atoms": {"50 K": 0.7, "100 K": 3.3, "200 K": 10.5, "298 K": 17.1, "600 K": 32.0, "1000 K": 44.1}, "isochoric_heat_capacity_J_per_K_mol_atoms": {"50 K": 1.8, "100 K": 6.5, "200 K": 14.5, "298 K": 18.8, "600 K": 23.1, "1000 K": 24.2}, "isochoric_specific_heat_at_298_K_J_per_g_K": 0.64, "mean_on_site_force_constant_N_per_m": {"Sc": 241, "Mo": 501, "O": 206}, "rms_displacement_along_one_axis_at_298_K_Å": {"Sc": 0.072, "Mo": 0.058, "O": 0.08}, "rms_displacement_along_one_axis_at_0_K_Å": {"Sc": 0.042, "Mo": 0.031, "O": 0.055}, "rms_displacement_by_axis_at_298_K_Å": {"Sc": {"c": 0.069, "perpendicular to c": 0.074}, "Mo": {"c": 0.058, "perpendicular to c": 0.058}, "O": {"c": 0.076, "perpendicular to c": 0.083}}}, "ground_state": {"method": "r²SCAN", "program": "dft", "energy_above_hull_meV_per_atom": 9, "magnetic_order": "none"}, "notes_on_the_results": {"notes": ["The optical frequencies at Γ are without the shift of the longitudinal modes, which takes none above the highest.", "The zone's boundary is listed only where a wave doubles the cell. The softest mode there has 60% of its kinetic energy on Sc and 40% on O, and moves the atoms mostly perpendicular to c. O moves furthest."]}, "run_times": {"this_property": ["r²SCAN single point (19 atoms, 128 k-points): 23 s on 4 vCPUs (AMD EPYC).", "r²SCAN single point, 91 runs: from 15 s (19 atoms, 128 k-points) to 53 s (38 atoms, 4×4×4 k-mesh) on 16 vCPUs, summing to 49 min.", "r²SCAN DFPT permittivity and Born charges with their ground state (19 atoms, 81 k-points, further k-points of its own for the field's response): 10 s on 16 vCPUs (AMD EPYC).", "phonopy, phonon spectrum and thermal properties from given force constants (19 atoms): 5 s on 4 vCPUs (AMD EPYC).", "phonopy, phonon density of states from given force constants (19 atoms): 4 s on 4 vCPUs (AMD EPYC).", "phonopy, phonon dispersion from given force constants (19 atoms): 2 s on 4 vCPUs (AMD EPYC).", "Together these used 13 vCPU-hours."]}}